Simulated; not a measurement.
{"material": "ScAs on AlGaAs₂(001)", "family": "semiconductors under one contact", "design": {"semiconductor": "AlGaAs2", "face": "(001)", "contact": "ScAs"}, "name": "ScAs on AlGaAs₂(001)", "semiconductor": "AlGaAs2", "semiconductor_face": "(001)", "contact": "ScAs", "contact_structure": "rock salt", "contact_space_group": "Fm-3m", "spin": "none, so any magnetic order is left out", "terminating_element": null, "segregated_element": null, "method": "Periodic cells of alternating semiconductor and contact, each with two interfaces and its own orientation of the contact, which takes the strain. The learned potential PET-MAD chose each cell's endings and arrangement. Our DFT code then relaxed all but the semiconductor's middle in r²SCAN (PAW, 480 eV). A barrier joins r²SCAN's Fermi level to the bulk's HSE06 band edges through the electrostatic potential in that middle, with spin–orbit coupling in the valence edge. It and the interface energy are means of the cell's two interfaces. The interface energy is against the bulk semiconductor and the strained contact, whose strain energy is the learned potential's, at the chemical potentials given, which are in the middle of any range that is left free, and against the pure element for any added atoms. That with no reservoir has each cell at the potentials that favour it least, of those that the two crystals allow with the difference between the two mixed elements held as given. A relaxation has settled once its forces are under 0.12 eV/Å and the next step promises under 0.03 eV, or once they are under 0.35 eV/Å and two steps have gained under 0.03 eV.", "check_against_measurements": {"summary": "The calculated electron barriers were compared with 84 published values, for cleanly laid metals and a few silicides on 16 semiconductors, and their difference between two semiconductors under one contact was 0.42 eV off (root mean square), or 0.38 eV without two partly finished cases. Diamond, SiC, GaN and ZnO were then set aside, as their barriers had been 0.6 to 1.2 eV off in separate checks of changing the contact, and on the other eleven it was 0.30 eV off, against 0.58 eV for predicting none, with barriers that were 0.16 eV too low on average, and nearly 0.4 eV on ZnS, ZnTe and CdTe. The difference between two contacts on one III–V crystal was worse than predicting none, and so was that between two nitrides or other such compounds on Si or Ge. On Ge, counting a later comparison, six of the seven contacts that were calculated under 0.35 eV measure 0.49 to 0.60. The ordered alloys, InAs, GaSb, AlSb, AlP, BP, BAs, BeTe, CdSe, the polar faces of CdS, compound contacts on any of these but Si and Ge, hole barriers, interface energies and the effect of changing the face are unchecked.", "properties": {"electron barrier": {"bar": "missed, with an error in a change of 0.42 eV, against a bar of 0.40 and 1.50 for predicting no change, once two partly finished cases are counted", "least_change_taken_as_resolved": "0.45 eV"}}, "failed": {"a barrier's change between two contacts on one III–V crystal": "an error in a change of 0.22 eV, against a bar of 0.40 and 0.17 for predicting no change", "a barrier's change between two nitrides or other such compounds on Si or Ge": "an error in a change of 0.36 eV, against a bar of 0.40 and 0.26 for predicting no change"}}, "notes": ["arsenic's chemical potential is against its layers as r²SCAN relaxed them, which lie much further apart than in grey arsenic", "every interface is clean and at 0 K; the search lets the outer 3 to 4 Å of each crystal mix, which for a reactive metal can take up most or all of the contact, as that may be only 11 Å thick", "the search is short and can miss the lowest arrangement, and the barriers have no image lowering or band bending", "the k-mesh is shifted to leave out the zone's centre, so states at a band's very edge aren't sampled; a negative barrier means that the Fermi level lies in the band, and its size is rough", "VASP supplied the band edges' small steps from the k-mesh to the true extrema, and the spin–orbit shift", "the two mixed elements' chemical potentials differ as the energies of formation of AlAs and GaAs do, or as nearly as the contact allows", "AlGaAs₂ is an ordered crystal, which stands for the alloy with equal parts", "a parent compound's calculated gap is 0.2 to 0.4 eV too narrow, so this crystal's is probably narrower than the real alloy's"], "caution": "Some of these results are doubtful; see the notes after them.", "electron_barrier_eV": 1.32, "hole_barrier_eV": 0.42, "hse06_band_gap_eV": 1.74, "interface_energy_J_per_m2": 0.91, "interface_energy_with_no_reservoir_J_per_m2": 0.98, "values_are": "means over the cells", "cells_without_a_result": 0, "barrier_standard_error_eV": 0.1, "barrier_standard_error_is": "from the 0.14 eV by which such a contact's cells usually scatter", "chemical_potentials_against_the_elements_eV": {"Al": -0.79, "Ga": -0.45, "As": -0.45, "Sc": -2.78}, "cells": [{"contact_face": "(100)", "contact_strains_percent": [3.7, 3.7], "area_angstrom2": 64.5, "formula": "Al16As56Ga16Sc24", "electron_barrier_eV": 1.35, "hole_barrier_eV": 0.38, "interface_energy_J_per_m2": 0.75, "k_mesh": [4, 4, 1], "largest_force_eV_per_angstrom": 0.031, "relaxation_settled": true, "thickest_mixed_layer_angstrom": 0.0, "contact_atoms": 48, "contact_atoms_over_3.6_angstrom_from_the_semiconductors": 32, "structure_from_the_learned_potential": {"lattice_angstrom": [[8.029, 0.0, 0.0], [0.0, 8.029, 0.0], [-4.009, -0.019, 38.96]], "species": ["As", "As", "As", "As", "Sc", "Sc", "Sc", "Sc", "Sc", "Sc", "Sc", "Sc", "As", "As", "As", "As", "Ga", "Ga", "As", "As", "As", "As", "Al", "Al", "Al", "Al", "As", "As", "As", "As", "Ga", "Ga", "Ga", "Ga", "As", "As", "As", "As", "Al", "Al", "Al", "Al", "As", "As", "As", "As", "Ga", "Ga", "Ga", "Ga", "As", "As", "As", "As", "Al", "Al", "Al", "Al", "As", "As", "As", "As", "Ga", "Ga", "Ga", "Ga", "As", "As", "As", "As", "Al", "Al", "Al", "Al", "As", "As", "As", "As", "Ga", "Ga", "As", "As", "As", "As", "Sc", "Sc", "Sc", "Sc", "Sc", "Sc", "Sc", "Sc", "As", "As", "As", "As", "Sc", "As", "Sc", "As", "Sc", "As", "Sc", "As", "Sc", "As", "Sc", "As", "Sc", "As", "Sc", "As"], "cartesian_positions_angstrom": [[6.064, 4.024, -16.854], [1.96, 4.025, -16.855], [2.049, 8.039, -16.854], [5.974, 8.04, -16.855], [4.012, 2.077, -16.837], [8.026, 1.958, -16.836], [4.011, 5.972, -16.836], [8.027, 6.092, -16.837], [6.143, 4.019, -14.17], [1.88, 4.022, -14.17], [2.128, 0.007, -14.17], [5.895, 8.037, -14.17], [4.012, 5.93, -14.093], [8.026, 1.916, -14.093], [4.011, 2.114, -14.092], [8.025, 6.128, -14.092], [4.01, 4.028, -12.211], [8.024, 8.038, -12.211], [6.253, 4.019, -11.368], [1.766, 4.021, -11.367], [5.781, 8.035, -11.366], [2.239, 8.034, -11.368], [2.008, 2.013, -9.946], [6.022, 2.013, -9.944], [6.023, 6.028, -9.945], [2.008, 6.027, -9.944], [4.015, 2.025, -8.519], [4.015, 6.011, -8.518], [0.0, 1.996, -8.518], [0.0, 6.04, -8.518], [4.016, 8.032, -7.114], [0.001, 4.018, -7.114], [4.016, 4.018, -7.085], [0.002, 8.033, -7.084], [6.017, 0.0, -5.667], [6.031, 4.015, -5.667], [2.016, 0.0, -5.666], [2.003, 4.015, -5.667], [6.022, 6.022, -4.256], [6.022, 2.007, -4.256], [2.007, 6.022, -4.256], [2.007, 2.007, -4.256], [0.0, 6.022, -2.844], [0.0, 2.007, -2.844], [4.015, 6.022, -2.844], [4.015, 2.007, -2.844], [0.0, 0.0, -1.422], [0.0, 4.015, -1.422], [4.015, 0.0, -1.422], [4.015, 4.015, -1.422], [6.022, 0.0, 0.0], [6.022, 4.015, 0.0], [2.007, 0.0, 0.0], [2.007, 4.015, 0.0], [6.022, 6.022, 1.411], [6.022, 2.007, 1.411], [2.007, 6.022, 1.411], [2.007, 2.007, 1.411], [0.0, 6.022, 2.822], [0.0, 2.007, 2.822], [4.015, 6.022, 2.822], [4.015, 2.007, 2.822], [0.0, 0.0, 4.245], [0.0, 4.015, 4.245], [4.015, 0.0, 4.245], [4.015, 4.015, 4.245], [6.032, -0.005, 5.667], [6.012, 4.01, 5.667], [1.998, -0.004, 5.667], [2.018, 4.01, 5.666], [6.021, 2.002, 7.09], [2.007, 6.017, 7.09], [2.006, 2.003, 7.092], [6.021, 6.018, 7.092], [4.013, 6.25, 8.515], [-0.002, 2.236, 8.515], [4.014, 1.768, 8.516], [8.029, 5.782, 8.516], [0.006, 8.023, 9.362], [4.02, 4.008, 9.362], [2.108, 4.008, 11.245], [5.923, 4.008, 11.244], [1.908, 8.023, 11.244], [6.122, 8.023, 11.245], [4.015, 1.876, 11.318], [4.018, 6.14, 11.319], [0.0, 2.126, 11.318], [0.002, 5.892, 11.319], [5.962, 4.01, 13.983], [1.948, -0.004, 13.983], [2.067, 4.01, 13.984], [6.083, -0.004, 13.984], [4.015, 6.062, 14.005], [0.0, 2.048, 14.005], [4.015, 1.958, 14.005], [0.0, 5.973, 14.006], [0.002, 6.009, 16.707], [6.032, 8.023, 16.698], [0.002, 2.007, 16.707], [6.015, 4.008, 16.698], [4.017, 6.022, 16.707], [2.0, 8.023, 16.698], [4.016, 1.994, 16.707], [2.018, 4.009, 16.699], [6.018, 4.006, 19.401], [4.017, 6.023, 19.412], [6.032, 8.021, 19.401], [4.017, 1.991, 19.412], [2.017, 4.007, 19.401], [0.002, 6.006, 19.412], [2.004, 8.021, 19.401], [0.002, 2.008, 19.412]]}, "structure_relaxed_in_r2scan": {"lattice_angstrom": [[8.029, 0.0, 0.0], [0.0, 8.029, 0.0], [-4.013, -0.017, 38.977]], "species": ["As", "As", "As", "As", "Sc", "Sc", "Sc", "Sc", "Sc", "Sc", "Sc", "Sc", "As", "As", "As", "As", "Ga", "Ga", "As", "As", "As", "As", "Al", "Al", "Al", "Al", "As", "As", "As", "As", "Ga", "Ga", "Ga", "Ga", "As", "As", "As", "As", "Al", "Al", "Al", "Al", "As", "As", "As", "As", "Ga", "Ga", "Ga", "Ga", "As", "As", "As", "As", "Al", "Al", "Al", "Al", "As", "As", "As", "As", "Ga", "Ga", "Ga", "Ga", "As", "As", "As", "As", "Al", "Al", "Al", "Al", "As", "As", "As", "As", "Ga", "Ga", "As", "As", "As", "As", "Sc", "Sc", "Sc", "Sc", "Sc", "Sc", "Sc", "Sc", "As", "As", "As", "As", "Sc", "As", "Sc", "As", "Sc", "As", "Sc", "As", "Sc", "As", "Sc", "As", "Sc", "As", "Sc", "As"], "cartesian_positions_angstrom": [[6.08, 4.02, -16.863], [1.95, 4.02, -16.863], [2.065, 8.035, -16.863], [5.964, 8.035, -16.863], [4.014, 2.042, -16.848], [8.029, 1.984, -16.848], [4.015, 5.999, -16.848], [8.029, 6.056, -16.848], [6.124, 4.02, -14.186], [1.904, 4.019, -14.186], [2.11, 0.005, -14.186], [5.919, 8.034, -14.187], [4.014, 5.931, -14.097], [8.029, 1.916, -14.097], [4.014, 2.108, -14.097], [8.029, 6.123, -14.097], [4.014, 4.02, -12.162], [8.029, 8.034, -12.162], [6.266, 4.018, -11.376], [1.763, 4.018, -11.376], [5.778, 8.033, -11.376], [2.252, 8.033, -11.376], [2.008, 2.01, -9.948], [6.022, 2.01, -9.948], [6.022, 6.025, -9.948], [2.008, 6.025, -9.948], [4.015, 2.025, -8.52], [4.015, 6.01, -8.52], [0.001, 1.996, -8.52], [0.001, 6.039, -8.52], [4.015, 8.031, -7.11], [0.0, 4.017, -7.11], [4.015, 4.017, -7.083], [0.0, 8.032, -7.083], [6.016, 0.001, -5.674], [6.029, 4.015, -5.674], [2.014, 0.0, -5.675], [2.001, 4.015, -5.675], [6.022, 6.022, -4.256], [6.022, 2.007, -4.256], [2.007, 6.022, -4.256], [2.007, 2.007, -4.256], [0.0, 6.022, -2.844], [0.0, 2.007, -2.844], [4.015, 6.022, -2.844], [4.015, 2.007, -2.844], [0.0, 0.0, -1.422], [0.0, 4.015, -1.422], [4.015, 0.0, -1.422], [4.015, 4.015, -1.422], [6.022, 0.0, 0.0], [6.022, 4.015, 0.0], [2.007, 0.0, 0.0], [2.007, 4.015, 0.0], [6.022, 6.022, 1.411], [6.022, 2.007, 1.411], [2.007, 6.022, 1.411], [2.007, 2.007, 1.411], [0.0, 6.022, 2.822], [0.0, 2.007, 2.822], [4.015, 6.022, 2.822], [4.015, 2.007, 2.822], [0.0, 0.0, 4.245], [0.0, 4.015, 4.245], [4.015, 0.0, 4.245], [4.015, 4.015, 4.245], [6.03, -0.003, 5.667], [6.014, 4.011, 5.667], [1.999, -0.003, 5.667], [2.016, 4.011, 5.667], [6.022, 2.003, 7.096], [2.007, 6.018, 7.096], [2.008, 2.004, 7.096], [6.022, 6.018, 7.096], [4.015, 6.26, 8.524], [0.0, 2.245, 8.524], [4.015, 1.758, 8.523], [8.03, 5.773, 8.523], [0.001, 8.023, 9.31], [4.016, 4.008, 9.31], [2.104, 4.008, 11.244], [5.928, 4.008, 11.244], [1.913, 8.022, 11.244], [6.119, 8.022, 11.244], [4.015, 1.898, 11.333], [4.016, 6.117, 11.334], [0.001, 2.103, 11.333], [0.001, 5.913, 11.333], [5.994, 4.007, 13.994], [1.98, -0.008, 13.994], [2.037, 4.007, 13.994], [6.052, -0.008, 13.994], [4.016, 6.072, 14.009], [0.001, 2.057, 14.009], [4.016, 1.941, 14.009], [0.001, 5.956, 14.009], [0.001, 6.024, 16.715], [6.051, 8.02, 16.702], [0.001, 1.986, 16.714], [5.995, 4.005, 16.702], [4.016, 6.001, 16.714], [1.981, 8.02, 16.702], [4.016, 2.01, 16.715], [2.037, 4.005, 16.702], [6.035, 4.004, 19.407], [4.016, 6.04, 19.42], [6.012, 8.019, 19.407], [4.016, 1.969, 19.42], [1.997, 4.004, 19.407], [0.002, 5.983, 19.42], [2.02, 8.019, 19.407], [0.002, 2.025, 19.42]]}}, {"contact_face": "(100)", "contact_strains_percent": [3.7, 3.7], "area_angstrom2": 80.6, "formula": "Al20As70Ga23Sc30", "electron_barrier_eV": 1.28, "hole_barrier_eV": 0.46, "interface_energy_J_per_m2": 1.08, "k_mesh": [4, 4, 1], "largest_force_eV_per_angstrom": 0.023, "relaxation_settled": true, "thickest_mixed_layer_angstrom": 0.0, "contact_atoms": 60, "contact_atoms_over_3.6_angstrom_from_the_semiconductors": 40, "structure_from_the_learned_potential": {"lattice_angstrom": [[4.015, 8.029, 0.0], [-8.029, 4.015, 0.0], [1.192, 0.373, 40.071]], "species": ["As", "As", "Sc", "As", "As", "Sc", "Sc", "Sc", "Sc", "As", "Sc", "Sc", "As", "Sc", "Sc", "As", "As", "As", "As", "Sc", "Ga", "Ga", "Ga", "Ga", "As", "As", "As", "As", "As", "Al", "Al", "Al", "Al", "Al", "As", "As", "As", "As", "As", "Ga", "Ga", "Ga", "Ga", "Ga", "As", "As", "As", "As", "As", "Al", "Al", "Al", "Al", "Al", "As", "As", "As", "As", "As", "Ga", "Ga", "Ga", "Ga", "Ga", "As", "As", "As", "As", "As", "Al", "Al", "Al", "Al", "Al", "As", "As", "As", "As", "As", "Ga", "Ga", "Ga", "Ga", "Ga", "As", "As", "As", "As", "As", "Al", "Al", "Al", "Al", "Al", "As", "As", "As", "As", "As", "Ga", "Ga", "Ga", "Ga", "Sc", "As", "As", "As", "As", "Sc", "Sc", "As", "Sc", "Sc", "As", "Sc", "Sc", "Sc", "Sc", "As", "As", "Sc", "As", "As", "Sc", "As", "Sc", "As", "Sc", "As", "Sc", "As", "Sc", "As", "Sc", "As", "Sc", "As", "Sc", "As", "Sc", "As", "Sc", "As"], "cartesian_positions_angstrom": [[-0.824, 6.454, -17.503], [-3.168, 9.639, -17.489], [2.018, 6.04, -17.478], [-1.599, 0.854, -17.367], [-6.409, 7.217, -17.368], [-1.214, 3.642, -17.4], [-6.787, 4.428, -17.377], [-3.645, 6.791, -17.349], [-0.347, 9.303, -17.36], [-4.0, 4.031, -17.235], [-0.754, 6.383, -14.94], [-3.24, 9.702, -14.928], [2.017, 6.039, -14.846], [2.382, 8.774, -14.684], [1.653, 3.31, -14.677], [-1.158, 3.622, -14.621], [-6.86, 4.443, -14.611], [-3.606, 6.859, -14.483], [-0.391, 9.229, -14.486], [-4.01, 4.026, -13.794], [-0.281, 4.835, -12.509], [-3.735, 11.251, -12.505], [-3.891, 8.534, -12.478], [-0.127, 7.547, -12.481], [1.924, 4.004, -11.481], [2.092, 8.053, -11.477], [-2.32, 4.096, -11.407], [-5.703, 3.944, -11.403], [-2.009, 8.036, -11.017], [-6.032, 5.964, -10.028], [-1.997, 2.081, -10.025], [2.009, 6.027, -9.995], [-2.132, 5.935, -9.808], [-1.883, 10.136, -9.806], [0.001, 2.011, -8.593], [-0.002, 6.005, -8.548], [-4.012, 10.061, -8.546], [-4.122, 6.035, -8.452], [-3.908, 2.003, -8.451], [0.026, 4.003, -7.126], [-0.023, 0.02, -7.126], [-4.026, 8.064, -7.089], [0.015, 8.002, -7.088], [-4.013, 4.019, -7.05], [-6.047, 4.011, -5.666], [2.004, 4.019, -5.659], [2.015, 8.026, -5.658], [-1.979, 4.019, -5.666], [-2.005, 8.03, -5.672], [-2.007, 10.037, -4.256], [-6.022, 6.022, -4.256], [2.007, 6.022, -4.256], [-2.007, 2.007, -4.256], [-2.007, 6.022, -4.256], [0.0, 10.037, -2.844], [-4.015, 6.022, -2.844], [-4.015, 10.037, -2.844], [0.0, 2.007, -2.844], [0.0, 6.022, -2.844], [-4.015, 4.015, -1.422], [-4.015, 8.029, -1.422], [0.0, 0.0, -1.422], [0.0, 4.015, -1.422], [0.0, 8.029, -1.422], [-6.022, 4.015, 0.0], [2.007, 4.015, 0.0], [2.007, 8.029, 0.0], [-2.007, 4.015, 0.0], [-2.007, 8.029, 0.0], [-2.007, 10.037, 1.411], [-6.022, 6.022, 1.411], [2.007, 6.022, 1.411], [-2.007, 2.007, 1.411], [-2.007, 6.022, 1.411], [0.0, 10.037, 2.822], [-4.015, 6.022, 2.822], [-4.015, 10.037, 2.822], [0.0, 2.007, 2.822], [0.0, 6.022, 2.822], [-4.015, 4.015, 4.245], [-4.015, 8.029, 4.245], [0.0, 0.0, 4.245], [0.0, 4.015, 4.245], [0.0, 8.029, 4.245], [-6.033, 4.019, 5.685], [2.012, 4.115, 5.63], [2.007, 8.024, 5.718], [-2.011, 3.906, 5.63], [-1.995, 8.019, 5.685], [-1.916, 5.906, 6.968], [-6.118, 6.13, 6.968], [-2.008, 10.034, 7.13], [1.951, 6.047, 7.178], [-1.953, 1.97, 7.178], [-4.018, 6.015, 8.18], [-0.07, 5.706, 8.554], [0.068, 2.306, 8.556], [-4.024, 10.115, 8.635], [0.006, 9.942, 8.635], [-4.504, 4.13, 9.638], [-3.523, 7.897, 9.637], [-7.22, 4.287, 9.666], [-0.814, 7.737, 9.664], [-0.001, 4.012, 10.945], [-2.831, 4.409, 11.645], [-5.205, 7.624, 11.642], [-0.413, 1.161, 11.774], [0.404, 6.863, 11.772], [0.722, 9.666, 11.833], [-4.739, 10.4, 11.827], [-2.009, 10.034, 11.992], [-5.676, 4.778, 12.091], [-2.362, 7.26, 12.093], [-0.006, 4.008, 14.392], [-2.766, 4.368, 14.521], [-5.273, 7.663, 14.513], [-0.396, 1.227, 14.542], [0.387, 6.794, 14.532], [3.178, 6.415, 14.51], [-3.186, 1.605, 14.523], [-2.008, 10.033, 14.618], [-5.61, 4.846, 14.657], [-2.429, 7.188, 14.659], [0.82, 9.638, 17.259], [-2.803, 4.4, 17.263], [-5.615, 4.822, 17.319], [-5.233, 7.631, 17.244], [-0.004, 4.006, 17.208], [0.395, 6.821, 17.228], [-2.422, 7.202, 17.322], [-2.006, 10.028, 17.276], [3.2, 6.415, 17.228], [-0.402, 1.199, 17.254], [-2.804, 4.402, 20.013], [-2.422, 7.206, 20.008], [-5.227, 7.62, 19.965], [3.21, 6.418, 19.923], [0.397, 6.814, 19.906], [0.813, 9.636, 19.983], [-1.998, 10.026, 19.933], [-5.621, 4.815, 19.999], [-0.406, 1.211, 19.968], [-0.002, 4.007, 19.952]]}, "structure_relaxed_in_r2scan": {"lattice_angstrom": [[4.015, 8.029, 0.0], [-8.029, 4.015, 0.0], [1.194, 0.381, 40.074]], "species": ["As", "As", "Sc", "As", "As", "Sc", "Sc", "Sc", "Sc", "As", "Sc", "Sc", "As", "Sc", "Sc", "As", "As", "As", "As", "Sc", "Ga", "Ga", "Ga", "Ga", "As", "As", "As", "As", "As", "Al", "Al", "Al", "Al", "Al", "As", "As", "As", "As", "As", "Ga", "Ga", "Ga", "Ga", "Ga", "As", "As", "As", "As", "As", "Al", "Al", "Al", "Al", "Al", "As", "As", "As", "As", "As", "Ga", "Ga", "Ga", "Ga", "Ga", "As", "As", "As", "As", "As", "Al", "Al", "Al", "Al", "Al", "As", "As", "As", "As", "As", "Ga", "Ga", "Ga", "Ga", "Ga", "As", "As", "As", "As", "As", "Al", "Al", "Al", "Al", "Al", "As", "As", "As", "As", "As", "Ga", "Ga", "Ga", "Ga", "Sc", "As", "As", "As", "As", "Sc", "Sc", "As", "Sc", "Sc", "As", "Sc", "Sc", "Sc", "Sc", "As", "As", "Sc", "As", "As", "Sc", "As", "Sc", "As", "Sc", "As", "Sc", "As", "Sc", "As", "Sc", "As", "Sc", "As", "Sc", "As", "Sc", "As", "Sc", "As"], "cartesian_positions_angstrom": [[-0.818, 6.45, -17.509], [-3.172, 9.635, -17.494], [2.018, 6.036, -17.473], [-1.596, 0.844, -17.375], [-6.412, 7.215, -17.374], [-1.216, 3.635, -17.413], [-6.786, 4.425, -17.384], [-3.64, 6.792, -17.362], [-0.352, 9.289, -17.378], [-4.001, 4.026, -17.24], [-0.755, 6.388, -14.954], [-3.237, 9.693, -14.942], [2.016, 6.036, -14.814], [2.397, 8.77, -14.713], [1.635, 3.301, -14.71], [-1.157, 3.634, -14.618], [-6.858, 4.421, -14.601], [-3.602, 6.876, -14.48], [-0.394, 9.203, -14.483], [-4.007, 4.024, -13.793], [-0.267, 4.841, -12.506], [-3.74, 11.234, -12.498], [-3.896, 8.53, -12.465], [-0.11, 7.544, -12.47], [1.919, 4.008, -11.476], [2.102, 8.044, -11.471], [-2.304, 4.09, -11.395], [-5.714, 3.948, -11.391], [-2.003, 8.034, -11.022], [-6.03, 5.966, -10.021], [-1.993, 2.072, -10.021], [2.01, 6.025, -9.98], [-2.131, 5.939, -9.805], [-1.877, 10.128, -9.802], [0.004, 2.01, -8.585], [-0.002, 6.002, -8.54], [-4.007, 10.061, -8.54], [-4.12, 6.038, -8.447], [-3.902, 1.996, -8.447], [0.027, 4.001, -7.12], [-0.024, 0.018, -7.12], [-4.027, 8.063, -7.082], [0.016, 8.0, -7.082], [-4.013, 4.017, -7.053], [-6.045, 4.009, -5.675], [2.003, 4.02, -5.662], [2.014, 8.025, -5.662], [-1.981, 4.021, -5.674], [-2.006, 8.03, -5.678], [-2.007, 10.037, -4.256], [-6.022, 6.022, -4.256], [2.007, 6.022, -4.256], [-2.007, 2.007, -4.256], [-2.007, 6.022, -4.256], [0.0, 10.037, -2.844], [-4.015, 6.022, -2.844], [-4.015, 10.037, -2.844], [0.0, 2.007, -2.844], [0.0, 6.022, -2.844], [-4.015, 4.015, -1.422], [-4.015, 8.029, -1.422], [0.0, 0.0, -1.422], [0.0, 4.015, -1.422], [0.0, 8.029, -1.422], [-6.022, 4.015, 0.0], [2.007, 4.015, 0.0], [2.007, 8.029, 0.0], [-2.007, 4.015, 0.0], [-2.007, 8.029, 0.0], [-2.007, 10.037, 1.411], [-6.022, 6.022, 1.411], [2.007, 6.022, 1.411], [-2.007, 2.007, 1.411], [-2.007, 6.022, 1.411], [0.0, 10.037, 2.822], [-4.015, 6.022, 2.822], [-4.015, 10.037, 2.822], [0.0, 2.007, 2.822], [0.0, 6.022, 2.822], [-4.015, 4.015, 4.245], [-4.015, 8.029, 4.245], [0.0, 0.0, 4.245], [0.0, 4.015, 4.245], [0.0, 8.029, 4.245], [-6.035, 4.021, 5.681], [2.016, 4.119, 5.626], [2.007, 8.027, 5.711], [-2.016, 3.905, 5.625], [-1.995, 8.018, 5.681], [-1.918, 5.905, 6.966], [-6.111, 6.133, 6.967], [-2.007, 10.034, 7.119], [1.951, 6.05, 7.174], [-1.952, 1.973, 7.174], [-4.014, 6.017, 8.181], [-0.064, 5.72, 8.548], [0.064, 2.298, 8.549], [-4.021, 10.125, 8.625], [0.005, 9.939, 8.624], [-4.502, 4.121, 9.626], [-3.522, 7.912, 9.624], [-7.207, 4.279, 9.66], [-0.82, 7.755, 9.658], [-0.0, 4.007, 10.946], [-2.85, 4.412, 11.643], [-5.179, 7.62, 11.638], [-0.392, 1.158, 11.766], [0.393, 6.863, 11.76], [0.73, 9.652, 11.869], [-4.741, 10.41, 11.858], [-2.006, 10.03, 11.959], [-5.666, 4.776, 12.106], [-2.364, 7.254, 12.106], [-0.001, 4.007, 14.395], [-2.771, 4.373, 14.546], [-5.26, 7.656, 14.533], [-0.394, 1.225, 14.555], [0.392, 6.79, 14.54], [3.185, 6.414, 14.517], [-3.183, 1.603, 14.53], [-2.004, 10.03, 14.612], [-5.605, 4.838, 14.661], [-2.425, 7.19, 14.662], [0.813, 9.629, 17.265], [-2.803, 4.4, 17.271], [-5.616, 4.815, 17.323], [-5.227, 7.627, 17.245], [0.0, 4.006, 17.214], [0.398, 6.821, 17.224], [-2.417, 7.211, 17.326], [-2.003, 10.027, 17.269], [3.21, 6.42, 17.236], [-0.398, 1.199, 17.253], [-2.804, 4.403, 20.011], [-2.419, 7.209, 20.013], [-5.226, 7.622, 19.964], [3.211, 6.417, 19.93], [0.402, 6.818, 19.905], [0.816, 9.632, 19.984], [-2.003, 10.026, 19.932], [-5.618, 4.812, 20.005], [-0.398, 1.201, 19.967], [0.002, 4.007, 19.95]]}}], "notes_on_the_results": {"notes": ["the search could add or remove atoms at the chemical potentials given, as if from a reservoir, and the interface energy includes what that gained; had the two crystals been their only source, with pure elements left over or the alloy's proportions shifted, the same cells would give 0.98 J/m², or less if those elements reacted in turn", "along (001) this ordered alloy is a stack of pure planes, and the search tried only three of each face's four endings, so which parent compound's layer meets the contact, and a surplus of up to a plane, may come from that limit or from only a slight preference"]}, "run_times": ["structure search with the learned potential PET-MAD, 3 runs (112 to 143 atoms): 481 to 723 s each on 16 vCPUs (AMD EPYC).", "r²SCAN relaxation in our DFT code, 2 runs (112 to 143 atoms): 118 to 188 s each on 16 vCPUs (Intel Xeon).", "r²SCAN single point in our DFT code (112 atoms): 540 s on 16 vCPUs (AMD EPYC).", "r²SCAN single point in our DFT code (143 atoms): 145 s on 60 vCPUs (AMD EPYC)."]}